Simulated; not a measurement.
{"formula": "CdPuO2(TeO3)2", "space_group": "C2/m", "property": "refractive index and optical absorption", "method": {"name": "r²SCAN+rVV10 by independent particles, moved to HSE06's gap, without excitons, local fields, phonons or spin–orbit coupling", "program": "dft", "known_error": "We have no test on magnets, and in our tests on 54 other crystals with direct gaps over 1.2 eV, it missed the refractive index measured below the gap by 3% on average."}, "notes": ["In a magnet one shift for all transitions is crude, and those within an ion's own shell, which colour many such crystals, are missing. Local fields would lower the index and the absorption most for light polarised perpendicular to its layers. In our tests on four layered semiconductors, that index less the one within the layers was 0.2 to 0.6 too high, so a large birefringence may be half the real one, and a small one many times too small or of the wrong sign. With Pu, spin–orbit coupling could lower the edge by anything from almost nothing to about 1.2 eV, and no value from this spectrum is corrected for that. If p, d or f levels of Pu and Te form a band edge, spin–orbit coupling mixes them, which can brighten a weak or forbidden transition, though not one that parity forbids, and can shrink the spread between polarisations. r²SCAN+rVV10 misplaces the f levels of Pu, so the transitions from or to them are unreliable.", "Spin–orbit coupling, which is left out, splits a partly filled f shell, and may change the gap and this spectrum markedly.", "The onsets share the error of HSE06's gap. We have no test on such magnets, and in our tests on four magnetic dioxides of actinides HSE06 missed the measured gap by 0.3 eV on average.", "Coordinates of k are in the reciprocal axes of the conventional cell.", "The remaining notes are on the crystal's structure and ground state.", "A partly filled 5f shell has several states in r²SCAN, and a calculation can end in one that is up to 0.1 eV per atom above the lowest, with another gap and another ranking of the magnetic orders.", "r²SCAN puts the filled 5f levels of plutonium too high and the empty ones too low, so the real gap may be much wider than r²SCAN's, as it was by 1.5 to 2 eV in our tests of three dioxides.", "With spin–orbit coupling a gap in r²SCAN+rVV10 is usually too narrow, so it needn't be nearer the real one than the gap without.", "r²SCAN+rVV10 can choose the wrong magnetic order, or give one to a crystal that really has none."], "caution": "The crystal's structure or ground state is in some doubt; see the notes after the results.", "values": {"refractive_index_at_long_wavelengths": 2.05, "electronic_permittivity": 4.21, "refractive_index_at_589_nm": 2.12, "refractive_index_at_589_nm_by_polarisation": {"at 52° from a": 1.99, "along b": 2.13, "at 31° from c": 2.23}, "birefringence_at_long_wavelengths": 0.228, "birefringence_at_589_nm": 0.23, "abbe_number": 18, "onset_of_direct_absorption_at_1_per_μm_eV": 2.97, "onset_above_band_gap_eV": 0.25, "onset_of_direct_absorption_at_10_per_μm_eV": 4.07, "direct_absorption_at_589_nm_per_μm": 0, "efficiency_of_an_ideal_solar_cell_0.5_μm_thick_by_direct_absorption_percent": 4.1}, "structure": {"cell": {"a": 12.99, "b": 5.981, "c": 5.032, "beta": 110.18}, "sites": [["Cd", "2a", 0, 0, 0], ["Pu", "2d", 0, 0.5, 0.5], ["Te", "4i", 0.1992, 0, 0.7309], ["O", "4i", 0.1627, 0, 0.3423], ["O", "4i", 0.4157, 0, 0.7084], ["O", "8j", 0.1016, 0.223, 0.7755]], "relaxed_in": "r²SCAN+rVV10", "starting_structure": "a calculated one from the Alexandria database"}, "ground_state": {"method": "r²SCAN+rVV10", "program": "dft", "energy_above_hull_meV_per_atom": 97, "magnetic_order": "ferromagnetic", "kind_of_order_is_decided_in_this_method": false}, "notes_on_the_results": {"notes": ["Every transition is moved up by 1.32 eV, which makes the least direct gap 2.96 eV, as in HSE06. The band gap in HSE06 is 2.71 eV, and without a phonon or the flip of a spin nothing is absorbed between the two.", "The transition across r²SCAN+rVV10's least direct gap, at a point near k = (0.12, 0.49, −0.39), is forbidden or nearly so: its Kane energy 2|p|²/m is under 0.01 eV. No transition at that point up to 3.0 eV higher has a mean Kane energy of 1 eV.", "Some polarisation reaches 1 per μm at 2.96 eV, and at 3.28 eV all of them do, a spread of 0.31 eV. The first polarisation lies along b and the last at 15° from a, 90° apart.", "Up to 10 eV, the mean ε₂, smoothed by 0.1 eV, has a peak of 5.5 at 7.3 eV.", "Sunlight (AM1.5G) offers 3.9 mA/cm² above the band gap of 2.71 eV, of which a film 500 nm thick on a mirror, with no reflection at its front, absorbs 1.9 by direct transitions. With only the radiative loss of a perfect absorber with that gap, a film's efficiency would be 4.1%.", "The remaining notes are on the crystal's structure and ground state.", "The ground state's moments on plutonium are the spins alone, without the orbital moments that spin–orbit coupling brings. The real moments on plutonium, and their order, may be quite different, or they may vanish.", "The magnetic order is undecided, since the lowest states are too close to rank with confidence."]}, "run_times": {"this_property": ["HSE06 single point with band energies, 2 runs (12 atoms, 48 k-points, bands at 5 k-points, spin-polarised): 2.5 to 3.5 min each on 16 vCPUs (Intel Xeon).", "PBEsol+U single point, 3 runs (12 atoms, 16 k-points, spin-polarised): 9 to 17 s each on 4 vCPUs, summing to 38 s.", "PBEsol+U search for the lowest filling of the orbitals (12 atoms, 16 k-points, spin-polarised, light settings): 89 s on 4 vCPUs (Intel Xeon).", "r²SCAN+rVV10 single point with independent-particle optics, 2 runs (12 atoms, 240 k-points, spin-polarised): 52 s (1 k-point for the optics, 31 empty bands) and 2.2 min (51 empty bands, k·p interpolation between the k-points) on 16 vCPUs.", "Together these used 2.5 vCPU-hours."]}}